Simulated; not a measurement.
{"formula": "Na8PbO6", "space_group": "R-3", "property": "orbital make-up of the electronic states", "method": {"name": "r²SCAN, with Löwdin's projections of the states", "program": "our DFT code", "known_error": "In our tests on 61 crystals, our DFT code and VASP agreed within 0.05 eV on a centre and 1 point on a share nine times in ten, but another choice of orbitals often changes a share by 10 to 60% of itself, and typically moves a centre by 0.1 eV, or by 0.3 for an early metal's d and 0.7 for a metal's p."}, "notes": ["Our DFT code projects the states on free atoms' orbitals, made orthogonal by Löwdin's method, and our own script averages over energy, so counts and shares are approximate.", "A shell's centre is the mean energy of the middle 80% of its filled states, over all its element's atoms, and its marks are the means around their 10% and 90% points. Its count includes its share of the bonds, so a formally empty shell has one too.", "What a shell has below the lowest energy that is counted, as in the 2s bands of N, O and F, is left out, so its count can be short.", "Energies are from the valence-band top, and states are counted down to −12 eV, or −17 for Pb 6s. A shell may have gaps between its marks, so its centre is a mean and needn't be a level. Weight in a distant band can pull a mark far out, and the centre too.", "The shares of the highest filled and the lowest empty state are means over any states that are degenerate with them. Those within 0.3 eV can differ, since a flatter band nearby can outweigh that state.", "These states are calculated without spin–orbit coupling, which would split Pb 6p.", "The remaining notes are on the crystal's structure and ground state.", "The gap in r²SCAN is typically 20 to 30% too narrow, by our tests."], "caution": "Some of these results are doubtful; see the notes after them.", "structure": {"cell": {"a": 6.335, "c": 17.081}, "sites": [["Na", "6c", 0, 0, 0.3404], ["Na", "18f", 0.0196, 0.3772, 0.8841], ["Pb", "3a", 0, 0, 0], ["O", "18f", 0.013, 0.3027, 0.075]], "relaxed_in": "r²SCAN", "starting_structure": "a calculated one, made by putting other elements into a structure from the Materials Project or the Crystallography Open Database and relaxing it with the learned potential PET-OMat"}, "values": {"filled_shells": {"Pb 6s": {"electrons_per_atom": 1.2, "centre_eV": -6.29, "lower_mark_eV": -12.7, "upper_mark_eV": -6.0}, "Pb 6p": {"electrons_per_atom": 1.0, "centre_eV": -2.22, "lower_mark_eV": -2.4, "upper_mark_eV": -2.0}, "O 2p": {"electrons_per_atom": 5.2, "centre_eV": -0.78, "lower_mark_eV": -2.2, "upper_mark_eV": -0.1}}, "shares_within_0.3_eV_of_the_valence_band_top_percent": {"O 2p": 97, "the rest": 3}, "shares_within_0.3_eV_of_the_conduction_band_bottom_percent": {"O 2p": 32, "Pb 6s": 12, "the rest": 56}, "shares_of_the_highest_filled_state_percent": {"O 2p": 98, "the rest": 2}, "shares_of_the_lowest_empty_state_percent": {"O 2p": 26, "Pb 6s": 10, "the rest": 63}}, "ground_state": {"method": "r²SCAN", "program": "our DFT code", "energy_above_hull_meV_per_atom": 26, "magnetic_order": "none"}, "notes_on_the_results": {"notes": ["The rest of the states lies in shells that aren't named, such as most elements' outer s, or in no orbital, as between the atoms. At the conduction-band bottom it is so large that the named shells are a poor description. Most metals' empty p shells aren't projected on, so their neighbours' counts and shares take in part of that weight."]}, "run_times": {"this_property": ["Our DFT code, r²SCAN single point with density of states (15 atoms, 5×5×5 k-mesh, 11×11×11 k-mesh for the density of states): 21 s on 16 vCPUs (Intel Xeon)."]}}